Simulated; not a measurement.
{"formula": "NaYO2", "space_group": "C2/c", "property": "infrared spectrum", "method": {"name": "r²SCAN, from the harmonic vibrations at Γ and the Born charges", "program": "dft", "known_error": "In our tests of r²SCAN on 200 measured infrared and Raman lines of 41 crystals, half of the frequencies were within 1.6% and nine in ten within 7%, soft ones worst, but no intensity was compared with a measurement."}, "notes": ["By symmetry, the optical modes are 10Ag + 14Bg, seen in Raman spectra alone; and 9Au + 12Bu, seen in infrared spectra alone.", "Only a few kinds of bond are examined in naming a mode's motion, so it may also stretch others.", "The lines are at their harmonic, transverse frequencies. Stability away from Γ wasn't calculated. Intensities are areas, averaged over directions and for a mole of the formula as it's written. A relative one has the largest as 100, and is null where symmetry forbids the line. Brackets give the direction of the field that is absorbed. Only the main shares of the kinetic energy are given.", "The remaining notes are on the crystal's structure and ground state.", "The gap in r²SCAN is typically 20 to 30% too narrow, by our tests."], "values": {"infrared_active_lines": 21, "strongest_line_cm-1": 291, "its_intensity_km_per_mol": 696, "total_intensity_km_per_mol": 2675, "highest_polar_longitudinal_frequency_cm-1": 601, "lines": [{"frequency_cm-1": 98, "symmetry": "Bu (⊥ b)", "relative_intensity": 8, "raman_active": false, "kinetic_energy": "Na 87%", "motion": "stretches Na–O"}, {"frequency_cm-1": 100, "symmetry": "Bg", "relative_intensity": null, "raman_active": true, "kinetic_energy": "Y 52%, Na 45%"}, {"frequency_cm-1": 109, "symmetry": "Bu (⊥ b)", "relative_intensity": 2, "raman_active": false, "kinetic_energy": "Na 48%, Y 47%"}, {"frequency_cm-1": 113, "symmetry": "Bg", "relative_intensity": null, "raman_active": true, "kinetic_energy": "Na 66%, Y 30%", "motion": "stretches Na–O"}, {"frequency_cm-1": 158, "symmetry": "Bg", "relative_intensity": null, "raman_active": true, "kinetic_energy": "Y 61%, Na 37%"}, {"frequency_cm-1": 161, "symmetry": "Ag", "relative_intensity": null, "raman_active": true, "kinetic_energy": "Y 86%"}, {"frequency_cm-1": 163, "symmetry": "Bu (⊥ b)", "relative_intensity": 5, "raman_active": false, "kinetic_energy": "Na 53%, Y 44%"}, {"frequency_cm-1": 180, "symmetry": "Bg", "relative_intensity": null, "raman_active": true, "kinetic_energy": "Na 60%, Y 33%", "motion": "stretches Na–O"}, {"frequency_cm-1": 197, "symmetry": "Bu (⊥ b)", "relative_intensity": 4, "raman_active": false, "kinetic_energy": "Y 62%, Na 32%"}, {"frequency_cm-1": 198, "symmetry": "Bg", "relative_intensity": null, "raman_active": true, "kinetic_energy": "Y 53%, Na 37%"}, {"frequency_cm-1": 205, "symmetry": "Au (∥ b)", "relative_intensity": 2, "raman_active": false, "kinetic_energy": "Na 67%, Y 31%"}, {"frequency_cm-1": 208, "symmetry": "Ag", "relative_intensity": null, "raman_active": true, "kinetic_energy": "Na 77%, Y 21%"}, {"frequency_cm-1": 211, "symmetry": "Ag", "relative_intensity": null, "raman_active": true, "kinetic_energy": "Na 56%, Y 42%"}, {"frequency_cm-1": 213, "symmetry": "Au (∥ b)", "relative_intensity": 0, "raman_active": false, "kinetic_energy": "Na 53%, Y 45%"}, {"frequency_cm-1": 233, "symmetry": "Bg", "relative_intensity": null, "raman_active": true, "kinetic_energy": "Na 57%, Y 40%"}, {"frequency_cm-1": 246, "symmetry": "Bu (⊥ b)", "relative_intensity": 44, "raman_active": false, "kinetic_energy": "Na 52%, O 29%, Y 18%", "motion": "stretches Na–O"}, {"frequency_cm-1": 265, "symmetry": "Bg", "relative_intensity": null, "raman_active": true, "kinetic_energy": "O 88%", "motion": "stretches Na–O"}, {"frequency_cm-1": 265, "symmetry": "Bu (⊥ b)", "relative_intensity": 4, "raman_active": false, "kinetic_energy": "O 84%", "motion": "stretches Na–O"}, {"frequency_cm-1": 266, "symmetry": "Au (∥ b)", "relative_intensity": 8, "raman_active": false, "kinetic_energy": "Na 46%, Y 39%, O 15%"}, {"frequency_cm-1": 267, "symmetry": "Ag", "relative_intensity": null, "raman_active": true, "kinetic_energy": "Na 50%, Y 40%"}, {"frequency_cm-1": 274, "symmetry": "Bu (⊥ b)", "relative_intensity": 17, "raman_active": false, "kinetic_energy": "Na 65%, O 18%, Y 16%", "motion": "stretches Na–O"}, {"frequency_cm-1": 276, "symmetry": "Bg", "relative_intensity": null, "raman_active": true, "kinetic_energy": "Na 52%, Y 28%, O 19%", "motion": "stretches Na–O"}, {"frequency_cm-1": 291, "symmetry": "Au (∥ b)", "relative_intensity": 100, "raman_active": false, "kinetic_energy": "O 71%", "motion": "stretches Na–O and Y–O"}, {"frequency_cm-1": 297, "symmetry": "Bg", "relative_intensity": null, "raman_active": true, "kinetic_energy": "Y 66%, Na 23%"}, {"frequency_cm-1": 299, "symmetry": "Ag", "relative_intensity": null, "raman_active": true, "kinetic_energy": "O 92%", "motion": "stretches Na–O"}, {"frequency_cm-1": 301, "symmetry": "Bu (⊥ b)", "relative_intensity": 76, "raman_active": false, "kinetic_energy": "O 62%, Y 24%", "motion": "stretches Y–O"}, {"frequency_cm-1": 328, "symmetry": "Bg", "relative_intensity": null, "raman_active": true, "kinetic_energy": "O 81%", "motion": "stretches Y–O"}, {"frequency_cm-1": 334, "symmetry": "Bu (⊥ b)", "relative_intensity": 41, "raman_active": false, "kinetic_energy": "O 72%, Y 23%", "motion": "stretches Y–O"}, {"frequency_cm-1": 337, "symmetry": "Au (∥ b)", "relative_intensity": 24, "raman_active": false, "kinetic_energy": "O 98%", "motion": "stretches Y–O"}, {"frequency_cm-1": 347, "symmetry": "Bg", "relative_intensity": null, "raman_active": true, "kinetic_energy": "O 81%, Y 18%", "motion": "stretches Y–O"}, {"frequency_cm-1": 351, "symmetry": "Au (∥ b)", "relative_intensity": 0, "raman_active": false, "kinetic_energy": "O 99%", "motion": "stretches Y–O and Na–O"}, {"frequency_cm-1": 357, "symmetry": "Bu (⊥ b)", "relative_intensity": 31, "raman_active": false, "kinetic_energy": "O 74%, Y 22%", "motion": "stretches Y–O"}, {"frequency_cm-1": 362, "symmetry": "Ag", "relative_intensity": null, "raman_active": true, "kinetic_energy": "O 99%", "motion": "stretches Y–O"}, {"frequency_cm-1": 366, "symmetry": "Ag", "relative_intensity": null, "raman_active": true, "kinetic_energy": "O 99%", "motion": "stretches Y–O"}, {"frequency_cm-1": 369, "symmetry": "Bu (⊥ b)", "relative_intensity": 7, "raman_active": false, "kinetic_energy": "O 98%", "motion": "stretches Y–O"}, {"frequency_cm-1": 390, "symmetry": "Bg", "relative_intensity": null, "raman_active": true, "kinetic_energy": "O 96%", "motion": "stretches Y–O"}, {"frequency_cm-1": 405, "symmetry": "Au (∥ b)", "relative_intensity": 4, "raman_active": false, "kinetic_energy": "O 94%", "motion": "stretches Na–O and Y–O"}, {"frequency_cm-1": 409, "symmetry": "Ag", "relative_intensity": null, "raman_active": true, "kinetic_energy": "O 94%", "motion": "stretches Y–O and Na–O"}, {"frequency_cm-1": 415, "symmetry": "Bg", "relative_intensity": null, "raman_active": true, "kinetic_energy": "O 97%", "motion": "stretches Y–O"}, {"frequency_cm-1": 417, "symmetry": "Bu (⊥ b)", "relative_intensity": 6, "raman_active": false, "kinetic_energy": "O 99%", "motion": "stretches Y–O"}, {"frequency_cm-1": 422, "symmetry": "Bg", "relative_intensity": null, "raman_active": true, "kinetic_energy": "O 98%", "motion": "stretches Y–O"}, {"frequency_cm-1": 458, "symmetry": "Ag", "relative_intensity": null, "raman_active": true, "kinetic_energy": "O 100%", "motion": "stretches Y–O and Na–O"}, {"frequency_cm-1": 484, "symmetry": "Au (∥ b)", "relative_intensity": 0, "raman_active": false, "kinetic_energy": "O 100%", "motion": "stretches Y–O"}, {"frequency_cm-1": 555, "symmetry": "Ag", "relative_intensity": null, "raman_active": true, "kinetic_energy": "O 98%", "motion": "stretches Y–O"}, {"frequency_cm-1": 555, "symmetry": "Au (∥ b)", "relative_intensity": 2, "raman_active": false, "kinetic_energy": "O 98%", "motion": "stretches Y–O"}]}, "structure": {"cell": {"a": 6.62, "b": 13.194, "c": 5.931, "beta": 122.95}, "sites": [["Na", "4e", 0, 0.0557, 0.25], ["Na", "4e", 0, 0.8196, 0.25], ["Y", "4e", 0, 0.3068, 0.25], ["Y", "4e", 0, 0.5673, 0.25], ["O", "8f", 0.2072, 0.4366, 0.2082], ["O", "8f", 0.2294, 0.3119, 0.7096]], "relaxed_in": "r²SCAN", "starting_structure": "a measured one from the Crystallography Open Database"}, "ground_state": {"method": "r²SCAN", "program": "dft", "energy_above_hull_meV_per_atom": 0, "magnetic_order": "none"}, "notes_on_the_results": {"notes": ["The Born charges, as means over directions and each element's atoms, are 1.05 for Na, 3.60 for Y and −2.32 for O. A line's dipole needn't follow from the mean Born charges, since their principal values run from 2.62 to 4.35 for Y and from −3.28 to −1.42 for O."]}, "run_times": {"this_property": ["r²SCAN DFPT Γ-point phonons, permittivity and Born charges with their ground state (16 atoms, 45 k-points, further k-points of its own for the field's response): 26 s on 16 vCPUs (AMD EPYC)."]}}